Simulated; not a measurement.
{"formula": "CdAlCrO4", "space_group": "P4_122", "property": "magnetic ground state among collinear orders", "method": {"name": "r²SCAN+U (U = 1 eV on Cr)", "program": "dft", "known_error": "On oxides and halides with a U in our tests, it told rightly whether a magnet has a net moment or is an antiferromagnet in 158 of 184, missed measured ordered moments by 0.3 μB on average, and gave an order to 10 of 11 that really have none. Its competing phases and elements may have used any of our builds. Put on one zero, their energies agreed within 0.13 meV per atom in nine of ten, but about one magnetic run in fifty ended in another state."}, "notes": ["The moments are spins alone, and a site's is that within a sphere whose radius is about 0.4 of its atom's shortest bond.", "In our tests on oxides, the gap in r²SCAN with a U missed measured ones by 0.5 eV on average, and was about as often too wide as too narrow."], "caution": "Some of these results are doubtful; see the notes after them.", "values": {"magnetic_order": "antiferromagnetic", "kind_of_order_is_decided_in_this_method": true, "net_moment_μB_per_formula_unit": 0.0, "site_moments_μB": {"Cr": [2.49, -2.49]}, "list_of_orders": [{"order": "the ground state's order (spins opposed in none of the Cr–Cr pairs at 3.06 Å and all at 5.13 Å)", "energy_meV_per_magnetic_atom": -0.9}, {"order": "spins opposed in none of the Cr–Cr pairs at 3.06 Å and half at 5.13 Å", "energy_meV_per_magnetic_atom": -0.5}, {"order": "parallel spins", "energy_meV_per_magnetic_atom": 0}, {"order": "spins opposed in 1/4 of the Cr–Cr pairs at 3.06 Å and half at 5.13 Å", "energy_meV_per_magnetic_atom": 1.7}, {"order": "spins opposed in all of the Cr–Cr pairs at 3.06 Å and all at 5.13 Å", "energy_meV_per_magnetic_atom": 7.4}]}, "structure": {"cell": {"a": 6.01, "c": 8.48}, "sites": [["Cd", "4c", 0.2556, 0.2556, 0.375], ["Al", "4a", 0, 0.2399, 0], ["Cr", "4b", 0.5, 0.2397, 0], ["O", "8d", 0.0293, 0.2398, 0.7734], ["O", "8d", 0.2403, 0.4508, 0.9851]], "relaxed_in": "r²SCAN+U (U = 1 eV on Cr)", "starting_structure": "a calculated one from the Open Quantum Materials Database"}, "ground_state": {"method": "r²SCAN+U", "program": "dft", "energy_above_hull_meV_per_atom": 5}, "notes_on_the_results": {"notes": ["By their coarse meshes of k-points, the list's energies can be several meV off.", "Spins are parallel out to 3.06 Å, and opposed in all of the Cr–Cr pairs at 5.13 Å and in all at 5.17 Å. The spins form (110) layers 2.0 to 2.2 Å apart, two up and two down.", "This is the lowest state found from ten collinear starts. The list's distances and energies, per Cr, are from rougher runs with fewer k-points, on the structure relaxed from parallel spins. With the full k-points, and relaxed only where that promised a gain, this state lies 0.9 meV per Cr below parallel spins. Relaxing this order promised next to no gain, so its structure is the one to which the parallel start relaxed. The list leaves out further states, from +3.6 up."]}}